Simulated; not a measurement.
{"formula": "MgVIr2", "space_group": "P4/mmm", "property": "optical response and colour of a metal", "method": {"name": "r²SCAN", "program": "dft", "known_error": "In our tests on 21 metals, its reflectance near 633 nm missed the measured one by 4 percentage points in the median, but by 19 to 28 in copper, TiN and AuAl₂, and in an earlier test by 38 in VN."}, "notes": ["The spectrum is that of independent particles, without local fields or spin–orbit coupling. The free electrons' damping isn't calculated, but taken as 0.1 eV. The transitions between bands are smeared by 0.1 eV, and their lifetimes, which would smooth peaks and dips, are left out.", "A reflectance is a flat surface's at normal incidence, and the colour is that of its mirror reflection in daylight. They and ε are means over polarisations. The film is free-standing and has that mean ε, and the sunlight is AM1.5G. The sphere is far smaller than the wavelength, and a value for a range is a mean over photon energy. The dip is the lowest clear local minimum from 390 to 750 nm, and its place is only rough.", "These are the figures of the magnetic order that is given, and can change much with that order. The plasma energy and colour can be far off if the moments are false.", "The lowest plasmon is taken as the first energy at which ε₁ rises through zero with an ε₂ under 2, or under 5 if that zero is sharp. The strongest peak of energy loss can lie far higher. Over 8 eV ε₁ often grazes zero, so the plasmon can be many eV wide, and another zero could have counted. Its energy hasn't been tested against measurement.", "The remaining notes are on the crystal's structure and ground state.", "r²SCAN can give a metal moments that are too large, or that the real one lacks, and can choose the wrong order."], "caution": "The crystal's structure or ground state is in some doubt; see the notes after the results.", "structure": {"cell": {"a": 2.892, "c": 6.887}, "sites": [["Mg", "1a", 0, 0, 0], ["V", "1b", 0, 0, 0.5], ["Ir", "2h", 0.5, 0.5, 0.2702]], "relaxed_in": "r²SCAN", "starting_structure": "a calculated one from the Alexandria database"}, "values": {"unscreened_plasma_energy_of_free_electrons_eV": 6.11, "least_unscreened_plasma_energy_over_polarisations_eV": 5.37, "polarisation_of_plasmon_and_onset": "along c", "lowest_plasmon_eV": 17.68, "interband_onset_eV": null, "reflectance_percent": {"450 nm": 56, "550 nm": 54, "633 nm": 55, "650 nm": 56}, "permittivity_at_633_nm": {"ε1": 3.2, "ε2": 24}, "dip_in_reflectance": {"wavelength_nm": 570, "reflectance_percent": 53}, "interband_ε2": {"0.5 eV": 22, "0.75 eV": 21, "1 eV": 35, "1.25 eV": 26, "1.5 eV": 25, "2 eV": 24, "3 eV": 22, "5 eV": 10}, "colour_CIELAB": {"L*": 78, "a*": 1, "b*": -1, "C*": 2}, "sunlight_absorbed_by_an_opaque_piece_percent": 39, "daylight_through_a_10_nm_film_percent": 18, "width_of_hyperbolic_range_eV": 0.0, "absorption_of_a_small_sphere_in_water_um2_per_um3": {"400 to 700 nm": 11, "700 to 1350 nm": 4.3}, "mean_interband_ε2_from_800_to_2500_nm": 27}, "ground_state": {"method": "r²SCAN", "program": "dft", "energy_above_hull_meV_per_atom": 8, "magnetic_order": "ferromagnetic", "kind_of_order_is_decided_in_this_method": false}, "notes_on_the_results": {"notes": ["The free electrons' plasma energy is 6.11 eV (5.4 across c and 7.4 along c). The plasmon is given for light polarised along c, where the crystal conducts best. That polarisation's ε₁ first rises through zero at 2.11 eV, but with an ε₂ of 15 that is too damped to count as a plasmon. The lowest zero that is sharp, or has little loss, is the plasmon at 17.68 eV.", "Up to 8 eV, the mean ε₂ of the transitions between bands has a local peak of 35 at 1.0 eV. For light polarised along c, the ε₂ of the transitions between bands is already over 1 at 0.3 eV, the lowest energy that is looked at, so no onset is given. A clear window, in which it stays under 1 just above the plasmon, is looked for only where the plasmon lies under 5 eV.", "At 633 nm, by axis, ε is 5.9 + 29i across c and −2.1 + 15i along c. Depending on the polarisation, it reflects 57% across c and 52% along c, a contrast of 5 points.", "The absorption of a small sphere of it in water has no strong, clear peak between 0.5 and 5 eV, but rises to 53 μm² per μm³ by 5 eV. The sphere's plasmon needs ε₁ near −3.5 and a small ε₂.", "From 0.88 eV to 2.10 eV, ε₁ is negative for one polarisation and positive for another, and that is the widest of several such stretches. But to count as hyperbolic it has to be larger in size than ε₂ in both, and no such range is 0.05 eV wide. Within that stretch it comes nearest at 1.28 eV, where ε is 12 + 28i across c and −36 + 24i along c.", "The remaining notes are on the crystal's structure and ground state.", "Learned potentials relaxed some other structures of this formula and put them higher, and DFT didn't calculate them, so one may still be lower.", "The magnetic order is undecided, since the lowest states are too close to rank with confidence."]}, "run_times": {"this_property": ["r²SCAN single point with independent-particle optics (4 atoms, 3,888 k-points, 34 empty bands, spin-polarised): 13 min on 4 vCPUs (AMD EPYC)."]}}